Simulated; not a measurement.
{"formula": "C4H14Al2N2O10P2", "space_group": "P2_1/c", "property": "effective masses", "method": {"name": "r²SCAN+rVV10 without spin–orbit coupling or phonons, as the bare bands' conductivity masses, averaged over each edge's carriers at 300 K", "program": "The DFT code and BoltzTraP2 26.3.1", "known_error": "We have no test on bands as narrow as its holes', whose masses depend strongly on the functional, and whose real carriers often hop as small polarons, while in our tests the electrons' masses of 12 semiconductors were 8% off HSE06's."}, "notes": ["The layers lie in the bc plane.", "A carrier's mass is the harmonic mean over directions.", "The distance to the next band is the least at one k-point, among the states within 0.1 eV of the edge.", "Values are capped at 50 mₑ. A heavier mass is only rough, and the interpolation's noise can make it far too light.", "The remaining notes are on the crystal's structure and ground state.", "The gap in r²SCAN+rVV10 is typically 20 to 30% too narrow, by our tests."], "structure": {"cell": {"a": 8.64, "b": 6.878, "c": 9.423, "beta": 92.39}, "sites": [["N", "4e", 0.0132, 0.0484, 0.1474], ["H", "4e", 0.0044, 0.2487, 0.8999], ["H", "4e", 0.0555, 0.675, 0.3509], ["H", "4e", 0.0594, 0.0105, 0.2497], ["H", "4e", 0.1745, 0.1418, 0.8319], ["H", "4e", 0.2004, 0.2234, 0.0913], ["H", "4e", 0.2248, 0.5304, 0.562], ["H", "4e", 0.4431, 0.0936, 0.9042], ["Al", "4e", 0.463, 0.6416, 0.2224], ["C", "4e", 0.0799, 0.1213, 0.9034], ["C", "4e", 0.1431, 0.0905, 0.0536], ["P", "4e", 0.2929, 0.5989, 0.938], ["O", "4e", 0.1246, 0.606, 0.885], ["O", "4e", 0.3003, 0.5991, 0.1023], ["O", "4e", 0.3707, 0.0868, 0.3842], ["O", "4e", 0.3806, 0.7188, 0.3881], ["O", "4e", 0.4906, 0.0977, 0.8135]], "relaxed_in": "r²SCAN+rVV10", "starting_structure": "a measured one from the Crystallography Open Database"}, "values": {"electron_mass_mₑ": 0.74, "electron_masses_by_direction_mₑ": {"at 5° from c": 0.6, "along b": 0.7, "at 5° from the normal to the bc plane": 1.0}, "electron_mass_within_layers_mₑ": 0.65, "electron_density_of_states_mass_mₑ": 0.74, "effective_density_of_conduction_states_at_300_K_per_cm3": 1.6e+19, "conduction_bottom_at": "Γ", "distance_to_the_next_conduction_band_eV": 1.05, "hole_mass_mₑ": 6.3, "hole_masses_by_direction_mₑ": {"at 9° from [101]": 2.5, "along b": 15, "at 4° from [10−1]": "over 50"}, "hole_mass_within_layers_mₑ": 9.0, "hole_density_of_states_mass_mₑ": 13, "effective_density_of_valence_states_at_300_K_per_cm3": 1.2e+21, "valence_top_at": "Γ", "distance_to_the_next_valence_band_eV": 0.0}, "ground_state": {"method": "r²SCAN+rVV10", "program": "dft", "energy_above_hull_meV_per_atom": 71, "magnetic_order": "none"}, "notes_on_the_results": {"notes": ["Holes, whose edge lies at Γ: 2.55 mₑ at 9° from [101], 15.3 along b and 51 at 4° from [10−1], with a harmonic mean of 6.30. Within the layers the mass runs from 6.34 mₑ along c to 15.3 along b, with a harmonic mean of 8.96. Their density-of-states mass, with all bands and valleys, is 13.1 mₑ. At the edge's own wavevector, the next band lies 0.15 eV lower. Among the states within 0.1 eV of the edge, that vertical distance falls to zero."]}, "run_times": {"this_property": ["r²SCAN+rVV10 single point with band energies, 5 runs (68 atoms, 16 k-points): from 22 s (bands at 36 k-points) to 96 s (bands at 228 k-points) on 16 vCPUs (AMD EPYC), summing to 5.4 min.", "BoltzTraP2, band interpolation and Boltzmann transport (68 atoms, 11 bands, 499 irreducible k-points): 5 s on 4 vCPUs (AMD EPYC).", "Together these used 86 vCPU-minutes."]}}